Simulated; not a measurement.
{"formula": "Cu2InGaSe4", "space_group": "I-4", "property": "surface energy and band edges", "of": {"face": "(1 0 2)", "terminations": ["Se, with Cu2InGaSe2 at 0.10 Å beneath it as cut", "Se, with Cu2InGaSe2 at 0.11 Å beneath it as cut"]}, "method": {"name": "r²SCAN on a slab, with HSE06 for the band edges that are marked so", "program": "dft", "known_error": "In our tests on ten faces, ionisation energies were on average 0.4 eV off in HSE06 and 0.8 in r²SCAN, and up to 1.1 and 1.7 too low (MgO), and seven faces' affinities 0.3 and 0.4 eV off on average, and up to 0.9 and 1.2; the surface energy is untested."}, "notes": ["The cut breaks 4.4 Cu–Se (2.41 to 2.43 Å), 2.2 Ga–Se (2.44 Å) and 2.2 In–Se (2.61 Å) bonds per nm², for the two new faces together.", "The slab's two sides differ, so its energy and stress are their means, and any pair of numbers is in the order of the terminations.", "The slab is bare and stoichiometric. A learned potential (PET-OMat) chose its cut and starting positions, from which r²SCAN relaxed it, with its middle held. A reconstruction may have been missed.", "The remaining notes are on the crystal's structure and ground state.", "r²SCAN puts Cu's and Ag's filled d levels too high, so such a compound's gap is typically 0.6 to 1.1 eV too narrow, and can close."], "values": {"mean_surface_energy_J_per_m2": 0.46, "ionisation_energy_eV": [5.07, 5.05], "electron_affinity_eV": [4.75, 4.74], "ionisation_energy_hse06_eV": [5.64, 5.61], "electron_affinity_hse06_eV": [4.56, 4.53], "mean_tensile_surface_stress_averaged_over_directions_N_per_m": 0.4, "outer_atoms_move_out_from_slab_middle_A": [{"Se": 0.21}, {"Se": 0.02}]}, "structure": {"cell": {"a": 5.702, "c": 11.402}, "sites": [["Cu", "2a", 0, 0, 0], ["Cu", "2c", 0, 0.5, 0.25], ["In", "2b", 0, 0, 0.5], ["Ga", "2d", 0, 0.5, 0.75], ["Se", "8g", 0.2337, 0.2356, 0.1309]], "relaxed_in": "r²SCAN", "starting_structure": "a calculated one from the Materials Project", "slab": {"atoms": 72, "thickness_A": 18.1, "surface_cell": {"a": 5.7, "b": 16.13, "gamma": 90.0}}}, "ground_state": {"method": "r²SCAN", "program": "dft", "energy_above_hull_meV_per_atom": 4, "magnetic_order": "none"}, "notes_on_the_results": {"notes": ["Another cut of this face gives 0.54 J/m², as the mean of its two sides."]}, "run_times": {"this_property": ["The learned potential PET-OMat, first guess at the structure, which DFT may not use (8 atoms): 11 s on 4 vCPUs (AMD EPYC).", "The learned potential PET-OMat, screening and relaxations of candidate slabs, 4 runs (at most 128 atoms): from 63 s (1 face) to 6.0 min (14 faces) on 16 vCPUs, summing to 9.6 min.", "r²SCAN single point, 26 runs: from 22 s (48 atoms, 3 k-points, cell with vacuum) to 16 min (144 atoms, 20 k-points, cell with vacuum) on 16 vCPUs (AMD EPYC), summing to 74 min.", "r²SCAN single point, 7 runs: from 27 s (8 atoms, 225 k-points) to 55 s (24 atoms, 9 k-points, cell with vacuum) on 4 vCPUs (AMD EPYC), summing to 4.7 min.", "r²SCAN relaxation in a fixed cell, 10 runs (cell with vacuum): from 40 s (24 atoms, 16 k-points, 5 steps) to 9.7 min (96 atoms, 14 k-points, 6 steps) on 16 vCPUs, summing to 25 min.", "r²SCAN relaxation in a fixed cell (144 atoms, 14 k-points, cell with vacuum, 7 steps): 10 min on 32 vCPUs (AMD EPYC).", "r²SCAN single point with band energies, 5 runs (cell with vacuum): from 78 s (32 atoms, 25 k-points, bands at 29 k-points) to 25 min (144 atoms, 20 k-points, bands at 14 k-points) on 16 vCPUs, summing to 36 min.", "r²SCAN single point with band energies, 2 runs (8 atoms, bands at 1 k-point): 11 s (75 k-points) and 12 s (5×5×5 k-mesh) on 4 vCPUs (AMD EPYC).", "HSE06 single point (8 atoms, 75 k-points): 21 s on 16 vCPUs (AMD EPYC).", "HSE06 single point, 4 runs (cell with vacuum): from 8.1 min (24 atoms, 9 k-points) to 42 min (48 atoms, 3 k-points) on 16 vCPUs (AMD EPYC), summing to 68 min.", "Together these used 63 vCPU-hours.", "These runs were for 6 cuts of its faces together."]}}